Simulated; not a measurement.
{"formula": "Ta2Ga", "space_group": "I4/mcm", "property": "Bader charges", "method": {"name": "r²SCAN, with Bader's analysis of the density", "program": "our DFT code", "known_error": "In our tests on over 100 crystals, our DFT code's and VASP's mean charges of an element differed by 0.01 e in the median, and by about 0.3 e at most, in perchlorates, where our DFT code's match a calculation with all the electrons."}, "notes": ["A Bader charge is not an oxidation state: in a salt it's usually smaller, and in an alloy it also counts how the atoms share the space.", "Our own script averages the atoms' charges, and gives any maximum of the density on a bond between two like atoms of a non-metal or metalloid to those atoms.", "Electrons between the atoms, as in an electride, count as an atom's unless the density has a maximum there.", "The values leave out spin–orbit coupling."], "caution": "The crystal's structure or ground state is in some doubt; see the notes after the results.", "structure": {"cell": {"a": 6.277, "c": 5.102}, "sites": [["Ta", "8h", 0.1567, 0.6567, 0], ["Ga", "4a", 0, 0, 0.25]], "relaxed_in": "r²SCAN", "starting_structure": "a calculated one from the Open Quantum Materials Database"}, "values": {"mean_charges_e": {"Ta": 0.59, "Ga": -1.19}, "mean_basin_volumes_Å3": {"Ta": 17.0, "Ga": 16.2}}, "ground_state": {"method": "r²SCAN", "program": "our DFT code", "energy_above_hull_meV_per_atom": 0, "magnetic_order": "none"}, "notes_on_the_results": {"notes": ["The remaining notes are on the crystal's structure and ground state.", "Learned potentials relaxed some other structures of this formula and put them higher, and DFT didn't calculate them, so one may still be lower."]}, "run_times": {"this_property": ["Our DFT code, r²SCAN single point with Bader charges (6 atoms, 864 k-points): 20 s on 4 vCPUs (AMD EPYC)."]}}